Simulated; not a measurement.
{"material": "amorphous Si₆₆Zr₂₅Al₉ oxide", "family": "silicate glasses and oxynitrides", "design": {"base": "Si", "second": "Zr", "second_percent": 25, "third": "Al", "third_percent": 9, "fourth": null, "fourth_percent": 0, "nitrogen": 0}, "nominal_atomic_percent": {"Al": 3.05, "O": 66.16, "Si": 22.34, "Zr": 8.46}, "method": "One cell of this glass, which learned potentials quenched from the melt and DFT then relaxed. One cell's values scatter about the glass's. Springs kept the hot anions from pairing. So fast a quench leaves more disorder than a real glass has, and the composition may really crystallise or unmix. VASP then calculated the cells in r²SCAN+rVV10 at one k-point, without spin. A cell counts as relaxed if no force is over 0.15 eV/Å. A learned potential proposes how the ions follow a strain or a field, and directions in which it slides are pinned. That can leave one cell's modulus a fifth too high. The moduli are Voigt's averages, an upper bound. Neighbours are counted within 1.32 times the cation's usual distance to its three nearest anions, and their means are over the cations. The mean bond length averages each kind of bond's median. The formation energy is from the elements' crystals and molecules, whose runs had their own cutoff and k-meshes, with no correction. The electrons' responses are plain r²SCAN's. The spectrum is of independent electrons on a finer mesh, with the empty bands raised by HSE06's shift. Tauc's line is fitted where α is 30,000 to 200,000 per cm, and no gap is given where it ends well below the cells' lowest transitions. The index is at 633 nm, from ε∞ in a finite field, with that spectrum's dispersion.", "check_against_measurements": {"summary": "Against measurements on dense films and bulk glasses of oxides and oxynitrides, this method's mean error, and its root-mean-square error in a change, were: density 1% low and 5% (45 cases); Young's modulus 18% low and 21% (29 cases); index 1% high and 3% (34 cases); dielectric constant κ 3% low and 37% (76 cases); Tauc gap 13% low and 23% (31 cases, and 1 with no value). Over amorphous materials of all sorts, they were 1% high and 2% for 50 bond lengths, and 1% high and 13% for 53 coordination numbers. No formation energy or thermal conductivity was compared.", "properties": {"density": {"bar": "met", "least_change_taken_as_resolved": "12%"}, "Young's modulus": {"bar": "missed, with an error in a change of 21% (23% among films), against a bar of 11% and 64% for predicting no change", "least_change_taken_as_resolved": "26%"}, "refractive index": {"bar": "missed, with an error in a change of 4.1% among films, against a bar of 3.5% and 19% for predicting no change", "least_change_taken_as_resolved": "7%"}, "dielectric constant κ": {"bar": "missed, with an error in a change of 37% (45% among films), against a bar of 15% and 90% for predicting no change", "least_change_taken_as_resolved": "57%"}, "Tauc gap": {"bar": "missed, with an error in a change of 23%, against a bar of 9% and 39% for predicting no change", "least_change_taken_as_resolved": "26%"}, "mean bond length": {"bar": "missed, with an error in a change of 2.7% among films, against a bar of 2% and 22% for predicting no change", "least_change_taken_as_resolved": "4%"}, "mean coordination number": {"bar": "missed, with an error in a change of 13% (15% among films), against a bar of 10% and 69% for predicting no change", "least_change_taken_as_resolved": "17%"}}}, "atoms_in_the_cell": {"Al": 2, "O": 67, "Si": 23, "Zr": 9}, "density_g_per_cm3": 3.164, "youngs_modulus_gpa": 94.592, "mean_coordination": 4.5, "mean_bond_length_angstrom": 1.809, "formation_energy_ev_per_atom": -3.138, "static_dielectric_constant": 7.248, "refractive_index": 1.673, "tauc_gap_ev": 5.854, "bulk_modulus_gpa": 73.732, "shear_modulus_gpa": 36.773, "electronic_dielectric_constant": 2.746, "hse06_gap_between_levels_at_gamma_ev": 5.681, "failures": [], "structure_from_the_learned_potential": {"cubic_cell_side_angstrom": 11.078, "positions_angstrom": {"Al": [[6.958, 6.996, 9.401], [2.371, 10.07, 10.818]], "O": [[5.251, 9.853, 7.818], [4.465, 3.877, 5.528], [1.058, 8.714, 2.825], [8.485, 8.9, 2.731], [6.091, 7.366, 7.836], [10.398, 3.105, 6.428], [1.999, 10.715, 1.346], [4.797, 10.181, 4.601], [8.15, 6.579, 3.913], [0.456, 2.087, 1.865], [4.419, 2.212, 0.57], [7.213, 1.397, 2.816], [9.844, 0.129, 2.162], [7.311, 2.208, 5.291], [4.123, 5.186, 0.559], [8.053, 4.645, 6.499], [10.007, 4.649, 4.303], [10.308, 6.358, 2.415], [6.894, 11.072, 9.44], [1.7, 6.022, 9.099], [10.247, 8.993, 0.794], [5.906, 1.294, 7.344], [2.446, 3.66, 7.605], [1.092, 10.58, 9.623], [10.034, 9.542, 5.982], [4.026, 5.696, 3.367], [6.727, 3.378, 0.543], [4.132, 1.464, 3.376], [9.589, 2.124, 4.05], [8.367, 10.975, 4.57], [5.984, 6.004, 5.237], [0.095, 8.199, 7.933], [8.499, 6.426, 8.69], [8.306, 4.694, 2.194], [3.65, 7.831, 4.838], [3.5, 1.103, 5.937], [0.986, 2.885, 4.47], [2.751, 3.751, 2.283], [6.341, 5.646, 10.221], [10.52, 0.981, 10.819], [7.062, 8.482, 10.227], [5.968, 8.155, 3.326], [9.646, 6.992, 6.145], [5.841, 3.75, 8.09], [9.19, 9.746, 9.416], [2.171, 6.289, 1.415], [2.622, 5.98, 6.563], [3.948, 5.316, 8.976], [2.304, 10.953, 3.903], [2.003, 1.765, 10.543], [9.067, 2.514, 1.101], [1.158, 7.986, 5.665], [1.755, 8.371, 10.851], [7.729, 10.479, 7.073], [3.792, 10.943, 10.368], [10.514, 6.796, 10.399], [3.376, 8.272, 7.328], [10.485, 4.564, 8.671], [8.835, 2.502, 8.407], [5.814, 3.976, 3.32], [0.314, 1.965, 8.548], [4.313, 8.023, 9.682], [8.933, 4.725, 10.719], [7.622, 8.614, 5.271], [4.162, 2.3, 9.189], [7.977, 10.404, 0.62], [3.641, 9.068, 2.555]], "Si": [[3.307, 5.224, 1.994], [4.771, 8.361, 8.153], [9.129, 9.87, 1.603], [3.618, 1.46, 10.445], [8.489, 9.949, 5.772], [5.082, 4.93, 4.444], [9.654, 5.639, 9.587], [4.55, 8.73, 3.858], [10.517, 3.203, 4.831], [10.76, 8.114, 6.38], [8.267, 3.865, 0.813], [7.53, 8.078, 3.714], [8.119, 1.437, 4.161], [7.757, 9.912, 10.173], [6.403, 10.961, 7.901], [10.307, 3.065, 8.041], [2.194, 9.83, 2.664], [3.792, 0.369, 4.564], [0.704, 1.105, 9.841], [2.596, 5.201, 7.999], [9.208, 5.521, 3.222], [10.215, 1.433, 1.257], [2.661, 7.525, 6.085]], "Zr": [[5.671, 2.422, 2.21], [10.853, 8.809, 9.702], [7.664, 6.466, 6.384], [7.376, 2.908, 7.143], [0.441, 7.455, 1.435], [3.08, 6.637, 10.411], [5.3, 4.061, 10.089], [4.124, 2.659, 7.087], [1.989, 2.126, 3.001]]}}, "structure_relaxed_by_dft": {"cubic_cell_side_angstrom": 11.082, "positions_angstrom": {"Al": [[6.969, 7.008, 9.397], [2.38, 10.059, 10.81]], "O": [[5.252, 9.86, 7.82], [4.462, 3.876, 5.525], [1.043, 8.723, 2.823], [8.489, 8.902, 2.734], [6.093, 7.372, 7.837], [10.38, 3.093, 6.434], [2.003, 10.709, 1.331], [4.802, 10.182, 4.604], [8.145, 6.58, 3.915], [0.471, 2.08, 1.878], [4.402, 2.178, 0.595], [7.228, 1.396, 2.807], [9.85, 0.122, 2.166], [7.324, 2.221, 5.291], [4.137, 5.188, 0.56], [8.067, 4.653, 6.509], [9.993, 4.651, 4.32], [10.307, 6.356, 2.421], [6.892, 0.013, 9.443], [1.702, 6.04, 9.097], [10.24, 8.989, 0.784], [5.9, 1.298, 7.334], [2.439, 3.66, 7.618], [1.095, 10.573, 9.619], [10.03, 9.541, 5.985], [4.032, 5.703, 3.369], [6.73, 3.376, 0.539], [4.15, 1.465, 3.395], [9.604, 2.122, 4.044], [8.371, 10.986, 4.577], [5.985, 6.008, 5.243], [0.084, 8.185, 7.933], [8.514, 6.44, 8.699], [8.302, 4.69, 2.201], [3.658, 7.83, 4.842], [3.493, 1.101, 5.949], [0.995, 2.909, 4.481], [2.764, 3.754, 2.281], [6.358, 5.654, 10.215], [10.531, 0.968, 10.832], [7.063, 8.502, 10.204], [5.966, 8.152, 3.319], [9.647, 6.991, 6.129], [5.84, 3.762, 8.088], [9.198, 9.766, 9.419], [2.177, 6.294, 1.416], [2.63, 5.98, 6.561], [3.949, 5.319, 8.982], [2.31, 10.957, 3.901], [2.004, 1.758, 10.535], [9.085, 2.518, 1.105], [1.158, 7.989, 5.666], [1.745, 8.369, 10.856], [7.729, 10.481, 7.08], [3.794, 10.937, 10.35], [10.525, 6.796, 10.412], [3.376, 8.275, 7.33], [10.494, 4.568, 8.677], [8.822, 2.523, 8.434], [5.824, 3.974, 3.325], [0.298, 1.955, 8.551], [4.308, 8.032, 9.689], [8.939, 4.726, 10.726], [7.616, 8.619, 5.269], [4.178, 2.308, 9.205], [7.974, 10.407, 0.622], [3.637, 9.071, 2.557]], "Si": [[3.315, 5.231, 1.992], [4.771, 8.367, 8.156], [9.13, 9.87, 1.602], [3.622, 1.452, 10.449], [8.485, 9.952, 5.774], [5.087, 4.93, 4.442], [9.664, 5.643, 9.596], [4.552, 8.731, 3.858], [10.519, 3.206, 4.838], [10.76, 8.113, 6.375], [8.272, 3.861, 0.816], [7.528, 8.079, 3.711], [8.128, 1.444, 4.159], [7.761, 9.934, 10.17], [6.401, 10.972, 7.901], [10.302, 3.065, 8.05], [2.187, 9.834, 2.661], [3.797, 0.368, 4.575], [0.701, 1.093, 9.839], [2.596, 5.205, 8.001], [9.203, 5.52, 3.23], [10.229, 1.429, 1.266], [2.662, 7.526, 6.084]], "Zr": [[5.672, 2.412, 2.214], [10.856, 8.814, 9.7], [7.665, 6.471, 6.385], [7.377, 2.918, 7.147], [0.436, 7.45, 1.433], [3.077, 6.643, 10.416], [5.314, 4.071, 10.092], [4.12, 2.662, 7.091], [2.0, 2.137, 3.016]]}}, "run_times": ["melt and quench on the learned potential PET-MAD-S 1.6 (with VASP's single points, to correct its pressure), 6 runs (98 to 101 atoms): 6,427 to 9,615 s each on 4 vCPUs (AMD EPYC).", "r²SCAN+rVV10 relaxation in VASP, 6 runs (98 to 101 atoms): 264 to 977 s each on 16 vCPUs (AMD EPYC, Intel Xeon).", "r²SCAN response to a field in VASP, 4 runs (100 to 101 atoms): 894 to 5,492 s each on 16 vCPUs (AMD EPYC, Intel Xeon).", "r²SCAN+rVV10 force constants in VASP, 4 runs (100 to 101 atoms): 463 to 1,250 s each on 16 vCPUs (AMD EPYC).", "r²SCAN+rVV10 elastic constants in VASP, 6 runs (98 to 101 atoms): 596 to 1,162 s each on 16 vCPUs (AMD EPYC, Intel Xeon).", "HSE06 levels in VASP, 4 runs (100 to 101 atoms): 151 to 299 s each on 16 vCPUs (AMD EPYC, Intel Xeon).", "r²SCAN optical spectrum in VASP, 4 runs (100 to 101 atoms): 659 to 901 s each on 16 vCPUs (AMD EPYC)."]}